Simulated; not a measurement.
{"series": "Ni(EtCp)2* → Ni(cyclo[C(CHCH3)CHCHCHCH])(EtCp)* + H* (EtCp is ethylcyclopentadienyl, C7H9), on the clean faces of conductors", "what_changes": "the face", "about": "These values are gathered from the members' own records, and the series may have further members that aren't given here. A pair of members is compared in the methods that have both. The methods disagree on it if two put it in opposite orders, each by more than any stated margin, and it's otherwise too close to tell if one is within that margin. Signs are counted likewise. A percentage is null where the mean size is within the margin. Agreement between methods doesn't show that they're right.", "quantities": [{"quantity": "the reaction's energy, in eV", "methods_and_checks": ["Plane-wave PAW DFT. rev-vdW-DF2 made the structures and vibrations, from starts that learned potentials proposed, and r²SCAN+rVV10, optB88-vdW and RPBE are single points on those structures. optB88-vdW is close kin to rev-vdW-DF2, so their agreement shows little, and RPBE has no dispersion, so it binds large fragments too weakly. A star marks what is adsorbed. Each fragment is alone in its cell on a clean face, where a film that grows is crowded and rough. Energies are electronic, with no zero-point energy unless they say so. Against 9 binding energies of H, O and small molecules on Ru, Rh and Ir, derived from measurements, the mean absolute error was 0.33 eV (29% of the mean size) in rev-vdW-DF2, 0.49 (43%) in r²SCAN+rVV10, 0.33 (29%) in optB88-vdW and 0.29 (25%) in RPBE. In rev-vdW-DF2, all of them were too strong. RPBE's error is mostly that of NH₃ and two alkanes, which it binds too weakly or not at all. In rev-vdW-DF2, 7 differences between them of over 0.2 eV (0.61 on average) were 25% off, and 100% had the right sign. So rev-vdW-DF2 missed our pass mark (0.2 eV and 25%, with differences under 50% off and 85% right in sign). Trends between faces are barely tested. No measured case had a halogen, a precursor or a large ligand, or was on Mo or a compound. In all 26 whole reactions that were checked against tabulated enthalpies (of metal halides, carbonyls and RuO₄), all four methods put the way from the gaseous precursor to the film too far uphill, by a mean 1.6 to 1.9 eV a molecule (47% to 57% of the mean size). Their spread doesn't show this error, and how it's shared among the steps is unknown."], "members": [{"member": "Ni(111)", "note": "Ni(EtCp)2* is taken as it lands from the gas, with no full bond from its Ni to the slab. A form with one may be much lower, and may be the one in which it lands on another face. Ni(cyclo[C(CHCH3)CHCHCHCH])(EtCp)* changes the cell's moment by -3.1 μB in rev-vdW-DF2, but by -0.6 in r²SCAN+rVV10, so their magnetic states may differ. Ni(cyclo[C(CHCH3)CHCHCHCH])(EtCp)* has a ring that lies on the slab, and holds its Ni by only one carbon, so it's well on the way to splitting.", "rev-vdW-DF2": -1.76, "r²SCAN+rVV10": -1.85, "optB88-vdW": -1.5, "RPBE": -0.08}, {"member": "NiAl(100)", "note": "Ni(EtCp)2* is taken as it lands from the gas, with no full bond from its Ni to the slab. A form with one may be much lower, and may be the one in which it lands on another face. Ni(cyclo[C(CHCH3)CHCHCHCH])(EtCp)* is 0.38 eV higher in rev-vdW-DF2 in the lowest pose found with no bond past the usual limit.", "rev-vdW-DF2": -3.11, "r²SCAN+rVV10": -3.27, "optB88-vdW": -3.19, "RPBE": -2.22}, {"member": "NiAl(110)", "note": "Ni(EtCp)2* is taken as it lands from the gas, with no full bond from its Ni to the slab. A form with one may be much lower, and may be the one in which it lands on another face. Ni(cyclo[C(CHCH3)CHCHCHCH])(EtCp)* has a ring that lies on the slab, and holds its Ni by only one carbon, so it's well on the way to splitting.", "rev-vdW-DF2": -0.38, "r²SCAN+rVV10": -0.43, "optB88-vdW": -0.17, "RPBE": 1.04}, {"member": "NiSi(010)", "note": "Ni(EtCp)2* is taken as it lands from the gas, with no full bond from its Ni to the slab. A form with one may be much lower, and may be the one in which it lands on another face. Ni(cyclo[C(CHCH3)CHCHCHCH])(EtCp)* has a ring that lies on the slab, and holds its Ni by only one carbon, so it's well on the way to splitting. ", "rev-vdW-DF2": -1.39, "r²SCAN+rVV10": -1.8, "optB88-vdW": -1.28, "RPBE": -0.14}, {"member": "NiSi(111)", "note": "Ni(EtCp)2* is taken as it lands from the gas, with no full bond from its Ni to the slab. A form with one may be much lower, and may be the one in which it lands on another face.", "rev-vdW-DF2": -1.63, "r²SCAN+rVV10": -1.93, "optB88-vdW": -1.55, "RPBE": -0.31}, {"member": "NiSi₂(111)", "note": "Ni(EtCp)2* is taken as it lands from the gas, with no full bond from its Ni to the slab. A form with one may be much lower, and may be the one in which it lands on another face.", "rev-vdW-DF2": -1.51, "r²SCAN+rVV10": -1.64, "optB88-vdW": -1.59, "RPBE": -0.67}, {"member": "Ni₂Al₃(10-11)", "note": "Ni(EtCp)2* is taken as it lands from the gas, with no full bond from its Ni to the slab. A form with one may be much lower, and may be the one in which it lands on another face.", "rev-vdW-DF2": -2.58, "r²SCAN+rVV10": -2.64, "optB88-vdW": -2.68, "RPBE": -1.81}, {"member": "δ-Ni₂Si(100)", "note": "Ni(EtCp)2* is taken as it lands from the gas, with no full bond from its Ni to the slab. A form with one may be much lower, and may be the one in which it lands on another face. Ni(cyclo[C(CHCH3)CHCHCHCH])(EtCp)* has a ring that lies on the slab, and holds its Ni by only one carbon, so it's well on the way to splitting.", "rev-vdW-DF2": -2.4, "r²SCAN+rVV10": -2.62, "optB88-vdW": -2.1, "RPBE": -1.24}], "agreement": {"margin": 0.05, "all methods but RPBE": {"on_each_member's_sign": {"agree": 8, "disagree": 0}, "on_each_pair's_order": {"agree": 22, "disagree": 3, "too_close_to_tell": 3}}, "all methods": {"on_each_member's_sign": {"agree": 7, "disagree": 1}, "on_each_pair's_order": {"agree": 22, "disagree": 5, "too_close_to_tell": 1}}, "r²SCAN+rVV10 against rev-vdW-DF2": {"on_each_member's_sign": {"agree": 8, "disagree": 0}, "on_each_pair's_order": {"agree": 24, "disagree": 2, "too_close_to_tell": 2}, "mean_difference": -0.178, "mean_absolute_difference_as_percent_of_the_mean_size": 9.6, "mean_absolute_difference_in_changes_between_members_as_percent_of_their_mean_size": 14.9}, "optB88-vdW against rev-vdW-DF2": {"on_each_member's_sign": {"agree": 8, "disagree": 0}, "on_each_pair's_order": {"agree": 25, "disagree": 1, "too_close_to_tell": 2}, "mean_difference": 0.0875, "mean_absolute_difference_as_percent_of_the_mean_size": 8.3, "mean_absolute_difference_in_changes_between_members_as_percent_of_their_mean_size": 19.4}, "RPBE against rev-vdW-DF2": {"on_each_member's_sign": {"agree": 7, "disagree": 1}, "on_each_pair's_order": {"agree": 24, "disagree": 4}, "mean_difference": 1.17, "mean_absolute_difference_as_percent_of_the_mean_size": 63.2, "mean_absolute_difference_in_changes_between_members_as_percent_of_their_mean_size": 38.2}}}, {"quantity": "the barrier, as the rise from the reactants to the highest of them, the top and the products, in eV", "methods_and_checks": ["Plane-wave PAW DFT. rev-vdW-DF2 made the structures and vibrations, from starts that learned potentials proposed, and r²SCAN+rVV10, optB88-vdW and RPBE are single points on those structures. optB88-vdW is close kin to rev-vdW-DF2, so their agreement shows little, and RPBE has no dispersion, so it binds large fragments too weakly. A star marks what is adsorbed. Each fragment is alone in its cell on a clean face, where a film that grows is crowded and rough. Energies are electronic, with no zero-point energy unless they say so. Against 15 barriers of small molecules on Ru, Rh, Ir and NiAl, derived from measurements (three are those of functionals that match molecular beams, one of them RPBE), the mean absolute error was 0.41 eV (46% of the mean size) in rev-vdW-DF2, 0.50 (55%) in r²SCAN+rVV10, 0.35 (39%) in optB88-vdW and 0.16 (18%) in RPBE. On average rev-vdW-DF2 put the 7 from the gas 0.56 eV (77%) too low, the 5 splittings on the surface 0.29 eV (31%) too low and the 3 recombinations 0.28 eV (22%) too high. In rev-vdW-DF2, 29 differences between them of over 0.2 eV (0.87 on average) were 58% off, and 86% had the right sign. So rev-vdW-DF2 missed our pass mark (0.2 eV and 25%, with differences under 50% off and 85% right in sign). RPBE met it. Trends between faces are barely tested. No measured case had a halogen, a precursor or a large ligand, or was on Mo or a silicide. In all 26 whole reactions that were checked against tabulated enthalpies (of metal halides, carbonyls and RuO₄), all four methods put the way from the gaseous precursor to the film too far uphill, by a mean 1.6 to 1.9 eV a molecule (47% to 57% of the mean size). Their spread doesn't show this error, and how it's shared among the steps is unknown."], "members": [{"member": "Ni(111)", "note": "Ni(EtCp)2* is taken as it lands from the gas, with no full bond from its Ni to the slab. A form with one may be much lower, and may be the one in which it lands on another face. Ni(cyclo[C(CHCH3)CHCHCHCH])(EtCp)* changes the cell's moment by -3.1 μB in rev-vdW-DF2, but by -0.6 in r²SCAN+rVV10, so their magnetic states may differ. Ni(cyclo[C(CHCH3)CHCHCHCH])(EtCp)* has a ring that lies on the slab, and holds its Ni by only one carbon, so it's well on the way to splitting.", "rev-vdW-DF2": 0.45, "r²SCAN+rVV10": 0.47, "optB88-vdW": 0.59, "RPBE": 0.79}, {"member": "NiAl(100)", "note": "Ni(EtCp)2* is taken as it lands from the gas, with no full bond from its Ni to the slab. A form with one may be much lower, and may be the one in which it lands on another face. Ni(cyclo[C(CHCH3)CHCHCHCH])(EtCp)* is 0.38 eV higher in rev-vdW-DF2 in the lowest pose found with no bond past the usual limit.", "rev-vdW-DF2": 0.9, "r²SCAN+rVV10": 0.96, "optB88-vdW": 0.88, "RPBE": 1.06}, {"member": "NiAl(110)", "note": "Ni(EtCp)2* is taken as it lands from the gas, with no full bond from its Ni to the slab. A form with one may be much lower, and may be the one in which it lands on another face. Ni(cyclo[C(CHCH3)CHCHCHCH])(EtCp)* has a ring that lies on the slab, and holds its Ni by only one carbon, so it's well on the way to splitting.", "rev-vdW-DF2": 0.87, "r²SCAN+rVV10": 1.11, "optB88-vdW": 0.95, "RPBE": 1.22}, {"member": "NiSi(010)", "note": "Ni(EtCp)2* is taken as it lands from the gas, with no full bond from its Ni to the slab. A form with one may be much lower, and may be the one in which it lands on another face. Ni(cyclo[C(CHCH3)CHCHCHCH])(EtCp)* has a ring that lies on the slab, and holds its Ni by only one carbon, so it's well on the way to splitting. ", "rev-vdW-DF2": 0.8, "r²SCAN+rVV10": 0.8, "optB88-vdW": 0.8, "RPBE": 0.87}, {"member": "NiSi(111)", "note": "Ni(EtCp)2* is taken as it lands from the gas, with no full bond from its Ni to the slab. A form with one may be much lower, and may be the one in which it lands on another face.", "rev-vdW-DF2": 0.95, "r²SCAN+rVV10": 1.0, "optB88-vdW": 0.94, "RPBE": 0.81}, {"member": "NiSi₂(111)", "note": "Ni(EtCp)2* is taken as it lands from the gas, with no full bond from its Ni to the slab. A form with one may be much lower, and may be the one in which it lands on another face.", "rev-vdW-DF2": 0.62, "r²SCAN+rVV10": 0.68, "optB88-vdW": 0.62, "RPBE": 0.62}, {"member": "Ni₂Al₃(10-11)", "note": "Ni(EtCp)2* is taken as it lands from the gas, with no full bond from its Ni to the slab. A form with one may be much lower, and may be the one in which it lands on another face.", "rev-vdW-DF2": 1.06, "r²SCAN+rVV10": 1.14, "optB88-vdW": 1.08, "RPBE": 1.17}, {"member": "δ-Ni₂Si(100)", "note": "Ni(EtCp)2* is taken as it lands from the gas, with no full bond from its Ni to the slab. A form with one may be much lower, and may be the one in which it lands on another face. Ni(cyclo[C(CHCH3)CHCHCHCH])(EtCp)* has a ring that lies on the slab, and holds its Ni by only one carbon, so it's well on the way to splitting.", "rev-vdW-DF2": 0.61, "r²SCAN+rVV10": 0.62, "optB88-vdW": 0.68, "RPBE": 0.57}], "agreement": {"margin": 0.05, "all methods but RPBE": {"on_each_member's_sign": {"agree": 8, "disagree": 0}, "on_each_pair's_order": {"agree": 22, "disagree": 2, "too_close_to_tell": 4}}, "all methods": {"on_each_member's_sign": {"agree": 8, "disagree": 0}, "on_each_pair's_order": {"agree": 19, "disagree": 6, "too_close_to_tell": 3}}, "r²SCAN+rVV10 against rev-vdW-DF2": {"on_each_member's_sign": {"agree": 8, "disagree": 0}, "on_each_pair's_order": {"agree": 23, "disagree": 1, "too_close_to_tell": 4}, "mean_difference": 0.065, "mean_absolute_difference_as_percent_of_the_mean_size": 8.3, "mean_absolute_difference_in_changes_between_members_as_percent_of_their_mean_size": 31.4}, "optB88-vdW against rev-vdW-DF2": {"on_each_member's_sign": {"agree": 8, "disagree": 0}, "on_each_pair's_order": {"agree": 23, "disagree": 0, "too_close_to_tell": 5}, "mean_difference": 0.035, "mean_absolute_difference_as_percent_of_the_mean_size": 5.4, "mean_absolute_difference_in_changes_between_members_as_percent_of_their_mean_size": 26.2}, "RPBE against rev-vdW-DF2": {"on_each_member's_sign": {"agree": 8, "disagree": 0}, "on_each_pair's_order": {"agree": 19, "disagree": 4, "too_close_to_tell": 5}, "mean_difference": 0.106, "mean_absolute_difference_as_percent_of_the_mean_size": 19.3, "mean_absolute_difference_in_changes_between_members_as_percent_of_their_mean_size": 85.0}}}]}